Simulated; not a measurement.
{"formula": "Tl3Fe2Br8", "space_group": "P1", "property": "altermagnetism and spin splitting", "method": {"name": "r²SCAN+U+rVV10 (U = 2.5 eV on Fe)", "program": "dft", "known_error": "Its classing of a given order agreed with a second analysis for all 137 antiferromagnets in our tests, so it is as sure as the calculated order and structure."}, "notes": ["The values leave out spin–orbit coupling.", "The remaining notes are on the crystal's structure and ground state.", "In our tests on five chlorides and bromides, the gap in r²SCAN with a U was up to 1.5 eV too narrow.", "r²SCAN+U+rVV10 can choose the wrong magnetic order, or give one to a crystal that really has none.", "With a U, an order of the d orbitals can distort a crystal far more than it really does."], "structure": {"cell": {"a": 7.659, "b": 7.869, "c": 8.365, "alpha": 70.95, "beta": 74.88, "gamma": 65.96}, "sites": [["Tl", "1a", 0, 0, 0], ["Tl", "1a", 0.2205, 0.4934, 0.0749], ["Tl", "1a", 0.6097, 0.3573, 0.5568], ["Fe", "1a", 0.329, 0.948, 0.3719], ["Fe", "1a", 0.9027, 0.591, 0.7062], ["Br", "1a", 0.0188, 0.1634, 0.305], ["Br", "1a", 0.2096, 0.3143, 0.7811], ["Br", "1a", 0.3218, 0.7956, 0.6627], ["Br", "1a", 0.4421, 0.7265, 0.2033], ["Br", "1a", 0.522, 0.1396, 0.2985], ["Br", "1a", 0.6912, 0.4044, 0.8956], ["Br", "1a", 0.7721, 0.8907, 0.7938], ["Br", "1a", 0.9065, 0.6414, 0.4026]], "relaxed_in": "r²SCAN+U+rVV10 (U = 2.5 eV on Fe)", "starting_structure": "a calculated one from the Alexandria database"}, "values": {"is_altermagnet": false, "largest_spin_moment_within_a_sphere_μB": 3.87}, "ground_state": {"method": "r²SCAN+U+rVV10", "program": "dft", "energy_above_hull_meV_per_atom": 62, "magnetic_order": "antiferromagnetic"}, "notes_on_the_results": {"notes": ["In the calculated order, spins are opposed in all of the Fe1–Fe2 pairs at 4.89 Å and in none at 5.12 Å. An element's sites are numbered as they come in the structure. The real crystal's pattern can be another.", "It isn't an altermagnet, since a translation takes one spin's atoms to the other's, which makes the two spins' bands the same at every k-point. None of the orders that were searched is one.", "The remaining notes are on the crystal's structure and ground state.", "The crystal's relaxation began in space group C2/m with 13 atoms in the primitive cell, and didn't keep that symmetry."]}}